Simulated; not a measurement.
{"subject": "Segregation of Ni to the coincidence interface of Mo(110) with N-terminated TiN(111)", "series": ["Guests at the coincidence interface of Mo(110) with N-terminated TiN(111), in which the guest changes", "Ni at the interfaces of Mo (bcc), in which the other material or the faces that meet changes"], "method": "Plane-wave PAW r²SCAN, at a cutoff of 510 eV, with no spin–orbit coupling, zero-point energy or entropy. The periodic cell has 174 sites and one guest for every 0.98 nm² of the interface, 7.7 Å from its images. Its size is fixed, and its second interface, whose atoms are held, is 12.5 Å away across the Mo. The learned potential PET-MAD proposed forms at the interface from 42 starts. r²SCAN relaxed 8 of those forms, mostly the likeliest to be lowest. The perfect crystal, in a cell of 128 sites, was searched likewise. The starts had the guest both on sites and in holes, and an atom that it replaces goes to the perfect crystal. A guest beside a vacancy wasn't tried, and a large one may lie lower there. Nor was it tried on the sites of the TiN or inside that, where it may lie lower. Relaxations ran to 0.015 eV/Å, looser than the program's default, on 4 k-points with a Gaussian smearing of 0.25 eV. Each energy is a single point on 27 k-points, at a smearing of 0.15 eV, with a search for lower electronic states, extrapolated to no smearing. In those the program solves a few k-points and interpolates to the rest, which isn't its default, and the search's trials take a coarser mesh. The other cells' meshes are about as dense. The other methods are such single points on r²SCAN's lowest structures, scaled to their own volume of Mo: PBEsol (480 eV, lengths × 0.9932) and RPBE (480 eV, lengths × 1.008). Neighbours are an element's atoms up to 1.25 times as far as its nearest. A segregation energy is a form's energy less that of the guest's lowest form in the perfect crystal, so a negative one means that the interface binds it. Whether the guest would dissolve or precipitate isn't tested.", "known_errors": "In our tests on 6 cases at interfaces, twice the area moved the lowest segregation energy by 0.04 eV on average (8% of the mean size, and at most 0.11 eV), and the change in the work of separation by 0.07 eV on average (8% of the mean size, and at most 0.18 eV). Harder searches on other potentials found a form over 0.05 eV lower, in the bulk or at the interface, in none of 20 random cases, and on the faces in 4 of 20. None of those tests had a compound wire or SiO2. ", "lab_check": "Too few measurements could be compared to pass or fail our segregation energies at interfaces. Against the only one, a loosely measured enthalpy at Al's interface with Al₂O₃, r²SCAN bound the guest too weakly, by 57% of the measured size.", "clean_interface": {"method": "r²SCAN", "surface_cells_of_wire_and_partner": [14, 13], "angle_between_their_shortest_lattice_vectors_deg": 0.8, "wire_strain_percent": 0, "partner_principal_strains_percent": [0.2, -2.7], "wire_thickness_A": 12.5, "partner_thickness_A": 8.9, "wire_atoms_in_a_full_layer": 14, "wire_atoms_added_at_the_interface": -1, "wires_outer_layers": [{"atoms": 13, "spacing_from_the_partners_first_layer_A": 1.27}], "pairs_across_the_interface": {"Mo-N": {"shortest_A": 2.07, "within_2.7_A": {"pairs_per_nm2": 39.7, "mean_A": 2.13}}, "Mo-Ti": {"shortest_A": 2.92, "within_3.77_A": {"pairs_per_nm2": 39.7, "mean_A": 3.05}}}, "work_of_separation_J_m2": 5.24, "parted_face": "The faces keep the interface's own arrangement or number of atoms, so they aren't both perfect.", "work_of_adhesion_against_a_perfect_face_J_m2": 4.75, "work_of_parting_one_layer_within_the_wire_J_m2": 5.84, "found_by": "learned potentials' searches over translations and the number of the wire's atoms, with the lowest forms relaxed in r²SCAN. The orientation and termination were chosen, and the interface was kept sharp."}, "in_the_perfect_crystal": [{"form": "in place of Mo", "r²SCAN": {"site_without_the_guest": {"neighbours": "14 Mo at a mean 2.91 Å", "Voronoi_volume_A3": 15.6}, "guest_to_neighbours_A": {"Mo": [2.73, 2.73, 2.73, 2.73, 2.73, 2.74, 2.74, 2.74, 3.09, 3.09, 3.1, 3.1, 3.1, 3.1]}, "guest_Voronoi_volume_A3": 15.5, "largest_move_of_the_host_A": 0.06, "guest_Bader_charge_e": -0.45, "guest_Hirshfeld_moment_muB": 0.0}, "PBEsol": {"guest_Hirshfeld_moment_muB": 0.0}, "RPBE": {"guest_Hirshfeld_moment_muB": 0.0}}], "at_the_interface": [{"form": "in place of Mo, 3.0 Å from the plane", "such_places_per_nm2": 1.02, "r²SCAN": {"site_without_the_guest": {"neighbours": "13 Mo at a mean 2.89 Å and 3 N at a mean 4.22 Å", "Voronoi_volume_A3": 15.9}, "guest_to_neighbours_A": {"Mo": [2.64, 2.67, 2.73, 2.75, 2.77, 2.79, 2.79, 2.81, 2.84, 2.97, 3.09, 3.16, 3.19], "N": [3.51]}, "guest_Voronoi_volume_A3": 15.6, "largest_move_of_the_host_A": 0.09, "guest_Bader_charge_e": -0.5, "guest_Hirshfeld_moment_muB": 0.0, "segregation_energy_eV": -0.58}, "PBEsol": {"guest_Hirshfeld_moment_muB": 0.0}, "RPBE": {"guest_Hirshfeld_moment_muB": 0.0}}, {"form": "in place of Mo, 3.0 Å from the plane", "such_places_per_nm2": 1.02, "r²SCAN": {"site_without_the_guest": {"neighbours": "13 Mo at a mean 2.89 Å and 2 N at a mean 4.06 Å", "Voronoi_volume_A3": 16.0}, "guest_to_neighbours_A": {"Mo": [2.64, 2.67, 2.72, 2.72, 2.76, 2.77, 2.8, 2.81, 2.88, 2.93, 3.15, 3.18, 3.21], "N": [3.51]}, "guest_Voronoi_volume_A3": 15.6, "largest_move_of_the_host_A": 0.11, "guest_Bader_charge_e": -0.5, "guest_Hirshfeld_moment_muB": 0.0, "segregation_energy_eV": -0.55}}, {"form": "in place of Mo, 2.9 Å from the plane", "such_places_per_nm2": 1.02, "r²SCAN": {"site_without_the_guest": {"neighbours": "13 Mo at a mean 2.89 Å and 3 N at a mean 4.17 Å", "Voronoi_volume_A3": 15.9}, "guest_to_neighbours_A": {"Mo": [2.64, 2.68, 2.7, 2.75, 2.77, 2.79, 2.82, 2.82, 2.85, 2.99, 3.04, 3.12, 3.23], "N": [3.51]}, "guest_Voronoi_volume_A3": 15.6, "largest_move_of_the_host_A": 0.11, "guest_Bader_charge_e": -0.51, "guest_Hirshfeld_moment_muB": 0.0, "segregation_energy_eV": -0.54}}, {"form": "in place of Mo, 3.0 Å from the plane", "such_places_per_nm2": 1.02, "r²SCAN": {"site_without_the_guest": {"neighbours": "13 Mo at a mean 2.91 Å", "Voronoi_volume_A3": 16.1}, "guest_to_neighbours_A": {"Mo": [2.62, 2.64, 2.64, 2.7, 2.71, 2.74, 2.83, 3.01, 3.01, 3.03, 3.03, 3.1]}, "guest_Voronoi_volume_A3": 15.6, "largest_move_of_the_host_A": 0.1, "guest_Bader_charge_e": -0.51, "guest_Hirshfeld_moment_muB": 0.0, "segregation_energy_eV": -0.44}}, {"form": "in place of Mo, 3.0 Å from the plane", "such_places_per_nm2": 1.02, "r²SCAN": {"site_without_the_guest": {"neighbours": "13 Mo at a mean 2.92 Å", "Voronoi_volume_A3": 16.2}, "guest_to_neighbours_A": {"Mo": [2.62, 2.64, 2.66, 2.69, 2.71, 2.76, 2.83, 2.97, 3.02, 3.04, 3.09, 3.09]}, "guest_Voronoi_volume_A3": 15.7, "largest_move_of_the_host_A": 0.09, "guest_Bader_charge_e": -0.5, "guest_Hirshfeld_moment_muB": 0.0, "segregation_energy_eV": -0.43}}, {"form": "in place of Mo, 3.0 Å from the plane", "such_places_per_nm2": 1.02, "r²SCAN": {"site_without_the_guest": {"neighbours": "13 Mo at a mean 2.90 Å", "Voronoi_volume_A3": 16.0}, "guest_to_neighbours_A": {"Mo": [2.63, 2.63, 2.66, 2.7, 2.72, 2.73, 2.81, 2.95, 3.01, 3.04, 3.08, 3.13, 3.22]}, "guest_Voronoi_volume_A3": 15.6, "largest_move_of_the_host_A": 0.13, "guest_Bader_charge_e": -0.5, "guest_Hirshfeld_moment_muB": 0.0, "segregation_energy_eV": -0.38}}, {"form": "in place of Mo, 3.0 Å from the plane (the roomiest site)", "such_places_per_nm2": 1.02, "r²SCAN": {"site_without_the_guest": {"neighbours": "12 Mo at a mean 2.89 Å and 3 N at a mean 4.04 Å", "Voronoi_volume_A3": 16.3}, "guest_to_neighbours_A": {"Mo": [2.63, 2.66, 2.69, 2.69, 2.71, 2.74, 2.81, 2.91, 3.03, 3.06, 3.07, 3.22]}, "guest_Voronoi_volume_A3": 15.8, "largest_move_of_the_host_A": 0.15, "guest_Bader_charge_e": -0.49, "guest_Hirshfeld_moment_muB": 0.0, "segregation_energy_eV": -0.32}}, {"form": "in place of Mo, 0.6 Å from the plane (the tightest site)", "such_places_per_nm2": 1.02, "r²SCAN": {"site_without_the_guest": {"neighbours": "3 N at a mean 2.13 Å and 10 Mo at a mean 2.96 Å", "Voronoi_volume_A3": 13.3}, "guest_off_that_site_A": 0.43, "guest_to_neighbours_A": {"N": [2.13, 2.38, 2.65], "Mo": [2.51, 2.61, 2.67, 2.7, 2.74, 2.85, 3.03]}, "guest_Voronoi_volume_A3": 13.6, "largest_move_of_the_host_A": 0.1, "guest_Bader_charge_e": -0.07, "guest_Hirshfeld_moment_muB": 0.0, "segregation_energy_eV": 0.38}}], "lowest_form": {"segregation_energy_eV": {"r²SCAN": -0.58, "PBEsol": -0.53, "RPBE": -0.52}, "agreement": "The methods agree on the sign. In r²SCAN, PBEsol and RPBE the interface binds the guest. They span 0.06 eV, or 10% of the largest."}, "cohesion": {"method": "The cell is parted between its two materials by 13 Å of vacuum, with a dipole correction, and relaxed. The change in the work of separation is the guest's energy on the faces less that in its lowest form at the interface (Rice and Wang's measure), so a positive one strengthens it and a negative one embrittles it. This is ideal brittle parting, with no plasticity, and it matters only as far as the guest gathers there. r²SCAN relaxed 6 of the potential's forms on the faces. Some places that would also draw an added Mo atom out of the perfect crystal aren't counted for an added guest. The two materials stay joined at the cell's second interface.", "lab_check": "This sort missed its lab check, of the sign of a guest's effect on adhesion. With the guest in the lowest form that counted on either face, r²SCAN (in some cases r²SCAN+rVV10) had the right sign in 12 of 13 cases where it lowers a measured adhesion, and in 6 of 11 where it raises one (3 of 11 before we found values on oxides' faces unsound, and stopped counting them). With the guest kept on the wire's face those were 9 of 13 and 9 of 11. Most of the measurements are loose, and a bare face can be far more reactive than a real one.", "doubts": ["Some of these results are doubtful; see the notes after them."], "with_the_guest_on_the_face_of_the_wire": {"form": "in place of Mo, 0.2 Å beneath the outermost plane of the face of Mo", "r²SCAN": {"site_without_the_guest": {"neighbours": "9 Mo at a mean 2.86 Å"}, "guest_to_neighbours_A": {"Mo": [2.48, 2.55, 2.63, 2.72, 2.81, 2.83, 2.97, 2.99]}, "largest_move_of_the_host_A": 0.09, "guest_Bader_charge_e": -0.53, "guest_Hirshfeld_moment_muB": 0.03, "change_in_work_function_eV": -0.05, "segregation_energy_eV": -1.14}, "PBEsol": {"guest_Hirshfeld_moment_muB": 0.0}, "RPBE": {"guest_Hirshfeld_moment_muB": 0.0}, "change_in_work_of_separation_eV_per_guest": {"r²SCAN": -0.56, "PBEsol": -0.55, "RPBE": -0.57}}, "with_the_guest_on_the_face_of_the_other_material": {"form": "added, 0.9 Å beyond the outermost plane of the face of TiN", "r²SCAN": {"guest_to_neighbours_A": {"N": [1.91, 1.91, 1.92], "Ti": [2.6, 2.61, 2.63]}, "largest_move_of_the_host_A": 0.15, "guest_Bader_charge_e": 1.02, "guest_Hirshfeld_moment_muB": 1.38, "change_in_work_function_eV": -1.29}, "PBEsol": {"guest_Hirshfeld_moment_muB": 1.0}, "RPBE": {"guest_Hirshfeld_moment_muB": 1.09}}, "notes_on_the_results": {"doubts": ["Relaxed again without the guest, the host of the form on the Mo ends in another form, 1.38 eV below the clean parted cell in r²SCAN. The guest's energies there count from that host. If it takes that form only once the guest has gone, they're too high by as much.", "So its faces are metastable, and the value of a guest that disturbs them is unsure by up to about 1.4 eV."]}}, "structure": {"about": "The lowest form at the interface, relaxed in r²SCAN, in Å, from the guest outwards. The interface is normal to z.", "cell": [[7.276, 2.573, 0.0], [-1.819, 12.863, 0.0], [-0.276, -3.55, 21.373]], "atoms": "Ni 0.00 0.00 0.00; Mo -1.00 2.45 -0.08; Mo -0.03 -1.55 2.17; Mo -2.73 -0.09 -0.09; Mo 0.88 1.18 -2.32; Mo 2.77 -0.06 -0.10; Mo 1.38 1.00 2.20; Mo 0.97 -2.62 -0.07; Mo -1.51 0.99 2.15; Mo -0.93 -1.38 -2.30; Mo 1.75 2.40 -0.08; Mo -1.72 -2.57 -0.11; Mo -1.83 1.16 -2.30; Mo 1.76 -1.35 -2.28; N -0.07 0.18 3.51; Mo 2.91 -1.54 2.23; Mo -2.95 -1.55 2.22; Mo -0.02 3.58 2.18; Mo -0.06 3.73 -2.32; N 1.46 -2.34 3.48; Mo -3.73 2.41 -0.07; Mo 3.61 1.18 -2.32; N -1.45 -2.36 3.49; Mo 3.64 -2.63 -0.10; N 2.86 0.20 3.51; Mo -0.01 -0.10 -4.57; N -2.96 0.18 3.49; Mo -0.04 -3.94 -2.35; N 1.40 2.72 3.49; N -1.51 2.72 3.47; Mo -1.38 -4.14 2.22; Mo 1.65 -4.13 2.22; Ti 1.44 -0.65 4.75; Ti -1.48 -0.65 4.76; Mo 0.80 4.98 -0.08; Mo 2.84 3.58 2.19; Ti -0.06 1.89 4.75; Mo 2.68 3.73 -2.31; Mo -2.93 3.62 2.19; Mo -2.80 3.73 -2.32; Mo -0.94 2.45 -4.53; Mo -2.74 -0.12 -4.54; Mo 2.68 -3.95 -2.33; Mo 2.70 -0.10 -4.57; Mo -0.96 -5.25 -0.14; Mo -2.76 -3.94 -2.33; Mo 0.85 -2.66 -4.56; Mo -1.95 5.00 -0.09; Mo 1.80 2.45 -4.54; Mo 1.73 -5.29 -0.14; Mo -1.86 -2.67 -4.58; Ti 0.05 -3.19 4.73; Ti 2.87 1.90 4.77; Ti -2.98 1.90 4.74; N 0.15 -4.89 3.45; N 0.00 -1.50 5.96; N 1.41 1.06 5.97; N -1.52 1.05 5.97; Mo -3.67 2.44 -4.51; N -0.04 5.33 3.45; Mo 3.57 -2.66 -4.54; Ti -2.89 -3.20 4.75; Ti 3.01 -3.19 4.71; Ti 1.37 4.47 4.73; N -2.84 -4.91 3.48; Ti -1.56 4.48 4.69; Mo 1.47 6.19 2.17; N 3.14 -4.91 3.44; Mo -0.97 6.31 -2.33; N 2.95 -1.50 5.94; Mo 0.87 5.03 -4.50; N -2.93 -1.51 5.97; N -0.10 3.62 5.93; Mo 1.75 6.31 -2.33; N 2.87 5.32 3.47; Mo 0.87 1.21 -6.82; Mo -0.98 -5.24 -4.54; Mo -1.88 5.04 -4.51; Mo 0.36 -6.66 2.20; Mo -0.96 -1.37 -6.86; Mo 1.76 -5.24 -4.53; Mo -1.84 1.19 -6.82; Mo -1.88 -6.54 -2.33; Mo 1.79 -1.39 -6.87; Ti -0.04 0.19 7.25; N -1.38 -4.08 5.91; N 1.57 -4.08 5.89; Mo -2.61 -6.68 2.22; N 2.84 3.62 5.95; Ti -1.31 -5.76 4.68; N -3.03 3.62 5.91; Ti 1.64 -5.79 4.66; Mo -0.03 3.73 -6.72; Ti 1.51 -2.38 7.16; Ti -1.44 -2.39 7.19; Ti 2.90 0.18 7.22; Mo 3.60 1.20 -6.83; Ti -2.97 0.19 7.25; Ti 1.38 2.77 7.23; Ti -1.55 2.76 7.21; Mo -0.03 -3.98 -6.80; Mo 2.60 7.57 -0.11; Mo 2.69 3.73 -6.73; Mo -2.76 3.74 -6.71; Mo 2.69 -3.98 -6.79; N -1.16 -7.50 3.45; Mo -2.74 -3.99 -6.83; N 1.45 -0.67 8.47; N 1.31 6.20 5.89; N -1.49 -0.66 8.50; Ti 0.13 -4.94 7.14; N -0.08 1.91 8.50; N 0.19 -6.65 5.88; Ti -0.15 5.33 7.16; N 0.06 -3.23 8.40; Ti -2.82 -4.96 7.14; Mo 0.11 0.00 -9.14; N 2.86 1.91 8.50; N -3.00 1.91 8.46; Ti 3.07 -4.95 7.13; Mo 2.67 7.61 -4.53; Mo -0.94 6.34 -6.69; N -2.75 -6.65 5.88; Ti 2.79 5.33 7.18; Mo 2.73 -0.17 -8.98; Mo 1.78 6.33 -6.72; N 3.00 -3.23 8.37; Mo 0.80 -2.75 -9.03; N -2.89 -3.23 8.44; Mo -2.61 -0.03 -9.17; Mo -1.87 -2.74 -8.97; Mo -1.05 2.62 -9.14; N 1.33 4.49 8.41; N -1.61 4.50 8.37; Mo 1.84 2.55 -9.12; Ti 0.01 -1.53 9.67; Ti 1.41 1.07 9.71; Ti -2.69 -8.36 4.68; Ti -1.55 1.06 9.77; Mo -3.76 2.37 -8.91; Mo -3.69 6.32 -6.76; Mo 3.51 -2.84 -9.09; Ti 2.96 -1.55 9.65; N -1.33 -5.80 8.34; Mo 0.86 5.02 -8.92; Ti -2.94 -1.49 9.73; N 1.61 -5.79 8.34; Ti -0.16 3.67 9.60; Mo -1.77 5.13 -8.83; Ti -1.26 -7.53 7.14; Ti -1.38 -4.11 9.61; Ti 1.57 -4.10 9.60; Mo -1.00 -5.36 -9.08; N -1.17 1.04 -10.49; N 1.72 1.01 -10.48; Ti 2.79 3.66 9.66; Ti -3.08 3.69 9.57; N 0.36 -1.45 -10.63; N -2.57 -1.51 -10.59; N 0.37 3.62 -10.41; N 3.32 -1.39 -10.63; N -0.99 -3.89 -10.57; N 1.96 -3.81 -10.47; N -2.82 3.84 -10.27; N 3.24 3.58 -10.44; Ti 0.15 -6.61 9.55; Mo 0.00 7.51 -9.05; Ti -2.76 -6.64 9.57; Ti 3.08 -6.60 9.54; Mo 2.83 7.49 -9.01; N -2.73 -8.36 8.34; N 1.47 6.51 -10.38; N -1.40 6.51 -10.42; N -4.26 6.48 -10.47"}, "run_times": ["relaxations with the learned potential PET-MAD, which propose the guest's sites, 3 runs (128 to 174 atoms): 157 to 337 s each on 16 vCPUs (AMD EPYC, Intel Xeon).", "r²SCAN relaxation, 3 runs (128 to 174 atoms): 151 to 628 s each on 8 vCPUs (AMD EPYC, Intel Xeon).", "r²SCAN relaxation, 10 runs (128 to 174 atoms): 503 to 1,119 s each on 16 vCPUs (AMD EPYC, Intel Xeon).", "r²SCAN single point, with a search for lower electronic states, in the DFT code, 2 runs (128 to 174 atoms): 35 to 81 s each on one H200.", "r²SCAN single point, with a search for lower electronic states, in the DFT code, 6 runs (128 to 175 atoms): 37 to 209 s each on one H100.", "PBEsol stresses of the perfect crystal, for its lattice, in the DFT code (1 atoms): 5 s on 16 vCPUs (AMD EPYC).", "PBEsol single point, with a search for lower electronic states, in the DFT code, 7 runs (128 to 175 atoms): 36 to 50 s each on one H100.", "PBEsol single point, with a search for lower electronic states, in the DFT code (128 atoms): 269 s on 16 vCPUs (AMD EPYC).", "RPBE stresses of the perfect crystal, for its lattice, in the DFT code (1 atoms): 4 s on 16 vCPUs (AMD EPYC).", "RPBE single point, with a search for lower electronic states, in the DFT code, 7 runs (128 to 175 atoms): 21 to 46 s each on one H100.", "RPBE single point, with a search for lower electronic states, in the DFT code (128 atoms): 164 s on 16 vCPUs (AMD EPYC).", "r²SCAN single point, with a search for lower electronic states, in the DFT code (174 atoms): 954 s on 16 vCPUs (AMD EPYC).", "r²SCAN single point, with a search for lower electronic states, in the DFT code, 8 runs (174 atoms): 493 to 674 s each on 32 vCPUs (AMD EPYC, Intel Xeon).", "PBEsol single point, with a search for lower electronic states, in the DFT code, 2 runs (174 atoms): 30 to 34 s each on one H200.", "RPBE single point, with a search for lower electronic states, in the DFT code, 2 runs (174 atoms): 33 to 40 s each on one H200.", "r²SCAN relaxation (174 atoms): 18 s on one H200.", "r²SCAN relaxation, 10 runs (174 to 175 atoms): 19 to 94 s each on one H100."]}